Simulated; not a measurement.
{"formula": "C14H12N4PbS2", "space_group": "Pc", "property": "surface energy and band edges", "of": {"face": "(0 0 1)", "terminations": ["S (out of HS), with PbC at 0.43 Å, N at 0.73 Å, S at 0.94 Å, C (out of CH) at 1.23 Å, N (out of HN) at 1.49 Å, HN (out of H2N) at 2.79 Å, H at 2.91 Å, 2 C at 3.34 Å, 2 C (out of C2H) at 4.46 Å and H at 4.80 Å beneath it as cut", "HN, with H (out of C2H) at 0.17 Å, C at 0.44 Å, C at 0.55 Å, C at 1.44 Å, C at 1.57 Å, H (out of H2N) at 1.77 Å, CH at 2.03 Å, H (out of HN) at 3.08 Å, C at 3.24 Å, H (out of CH) at 3.39 Å, H at 4.37 Å, C at 4.50 Å, H (out of HS) at 4.60 Å and C at 5.74 Å beneath it as cut"]}, "method": {"name": "r²SCAN+rVV10 on a slab", "program": "dft"}, "notes": ["The cut isn't flat, but goes round some atoms.", "The cut breaks 3.2 Pb–N (2.69 Å) bonds per nm², for the two new faces together.", "The slab's two sides differ, so its energy and stress are their means, and any pair of numbers is in the order of the terminations.", "The slab is bare and stoichiometric. A learned potential (PET-OMat) chose its cut.", "The values leave out spin–orbit coupling.", "The remaining notes are on the crystal's structure and ground state.", "The gap in r²SCAN+rVV10 is typically 20 to 30% too narrow, by our tests."], "caution": "Some of these results are doubtful; see the notes after them.", "values": {"mean_surface_energy_J_per_m2": null, "ionisation_energy_eV": null, "electron_affinity_eV": null}, "structure": {"cell": {"a": 11.221, "b": 5.608, "c": 14.122, "beta": 118.69}, "sites": [["Pb", "2a", 0.0051, 0.0929, 0.0067], ["C", "2a", 0.1537, 0.4352, 0.7065], ["C", "2a", 0.1479, 0.4552, 0.4426], ["C", "2a", 0.2519, 0.2956, 0.787], ["C", "2a", 0.313, 0.2977, 0.2152], ["C", "2a", 0.3873, 0.3678, 0.8361], ["C", "2a", 0.4176, 0.4244, 0.2974], ["C", "2a", 0.4933, 0.2362, 0.9318], ["C", "2a", 0.4833, 0.303, 0.0341], ["C", "2a", 0.5821, -0.0185, 0.1781], ["C", "2a", 0.5963, 0.195, 0.1337], ["C", "2a", 0.692, 0.1099, 0.7695], ["C", "2a", 0.7232, 0.3051, 0.1844], ["C", "2a", 0.8199, 0.4075, 0.5075], ["C", "2a", 0.828, 0.201, 0.2748], ["N", "2a", 0.0869, 0.3638, 0.9212], ["N", "2a", 0.1826, 0.3637, 0.1709], ["N", "2a", 0.8134, 0.0029, 0.8174], ["N", "2a", 0.8556, 0.4171, 0.9824], ["H", "2a", 0.0473, 0.3865, 0.6705], ["H", "2a", 0.2218, 0.1364, 0.8138], ["H", "2a", 0.3337, 0.1341, 0.1844], ["H", "2a", 0.3845, 0.2463, 0.0237], ["H", "2a", 0.4796, 0.0435, 0.9191], ["H", "2a", 0.5212, 0.3588, 0.3325], ["H", "2a", 0.4862, 0.1142, 0.6417], ["H", "2a", 0.4875, 0.4973, 0.0418], ["H", "2a", 0.5948, 0.2801, 0.9445], ["H", "2a", 0.6841, 0.2739, 0.8068], ["H", "2a", 0.7403, 0.4724, 0.1543], ["H", "2a", 0.9269, 0.2855, 0.3155], ["S", "2a", 0.2266, 0.2026, 0.4653], ["S", "2a", 0.7708, 0.1665, 0.5415]], "relaxed_in": "r²SCAN+rVV10", "starting_structure": "a measured one from the Crystallography Open Database", "slab": {"atoms": 132, "thickness_A": 24.8, "surface_cell": {"a": 5.61, "b": 11.22, "gamma": 90.0}}}, "ground_state": {"method": "r²SCAN+rVV10", "program": "dft", "energy_above_hull_meV_per_atom": 222, "magnetic_order": "none"}, "notes_on_the_results": {"notes": ["As cut, the slab has an electric field inside, from a polar cut or from charge that passes between its sides, and it wasn't relaxed. Another termination of this face needn't have one. Such a field tilts a slab's levels, and makes its energy depend on its thickness. So its figures are unreliable, and none is given as a value.", "The remaining notes are on the crystal's structure and ground state.", "Its volume ends 6% smaller than in the measured structure from which it began. The calculation leaves out thermal and zero-point expansion."], "on_the_method": {"known_error": "None applies, since it gives no value."}}, "run_times": {"this_property": ["The learned potential PET-OMat, first guess at the structure, which DFT may not use (66 atoms): 35 s on 4 vCPUs (AMD EPYC).", "The learned potential PET-OMat, screening and relaxations of candidate slabs, 9 runs: from 8 s (at most 128 atoms) to 19 min (at most 200 atoms, 11 faces) on 16 vCPUs, summing to 48 min.", "r²SCAN+rVV10 single point, 13 runs: from 14 s (66 atoms, 28 k-points) to 2.1 min (330 atoms, 4 k-points, cell with vacuum) on 16 vCPUs (AMD EPYC), summing to 11 min.", "r²SCAN+rVV10 relaxation in a fixed cell, 2 runs (6 k-points, cell with vacuum): 76 s (132 atoms, 10 steps) and 3.6 min (198 atoms, 16 steps) on 16 vCPUs (AMD EPYC).", "r²SCAN+rVV10 single point with band energies, 3 runs: from 12 s (66 atoms, 12 k-points, bands at 1 k-point) to 2.3 min (198 atoms, 8 k-points, bands at 18 k-points, cell with vacuum) on 16 vCPUs (AMD EPYC), summing to 2.7 min.", "HSE06 single point (66 atoms, 8 k-points): 26 s on 32 vCPUs (AMD EPYC).", "HSE06 single point (132 atoms, 3 k-points, cell with vacuum): 1.9 min on 16 vCPUs (AMD EPYC).", "Together these used 19 vCPU-hours.", "These runs were for 5 cuts of its faces together."]}}